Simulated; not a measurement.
{"formula": "Cd5O4(OH)2", "space_group": "P-3m1", "property": "electric field gradients and quadrupole couplings", "method": {"name": "r²SCAN+rVV10", "program": "dft", "known_error": "In our tests on 74 crystals, 83 quadrupole couplings of various elements lay typically 10% from the measured ones, and within 25% four times in five, though small ones can be far off."}, "notes": ["The gradients are for atoms at rest. Vzz is the tensor's principal value of largest size. A coupling is the size of eQVzz/h, for the isotope's tabulated quadrupole moment Q (Stone, IAEA, INDC(NDS)-0833, 2021). A site's number counts its element's sites in the structure's order.", "Our tests had no ²H. Where water or a CH₃, NH₃ or NH₄ group turns, a measured coupling is an average, and can be far smaller.", "The remaining notes are on the crystal's structure and ground state.", "The gap of an oxide of Zn, Cd, In or tetravalent Sn in r²SCAN+rVV10 is often half the real one."], "structure": {"cell": {"a": 3.354, "c": 15.681}, "sites": [["Cd", "1a", 0, 0, 0], ["Cd", "2d", "1/3", "2/3", 0.1704], ["Cd", "2d", "1/3", "2/3", 0.6591], ["O", "2c", 0, 0, 0.2557], ["O", "2d", "1/3", "2/3", 0.4165], ["O", "2d", "1/3", "2/3", 0.9148], ["H", "2d", "1/3", "2/3", 0.478]], "relaxed_in": "r²SCAN+rVV10", "starting_structure": "a calculated one, made by putting other elements into a structure from the Materials Project or the Crystallography Open Database and relaxing it with the learned potential PET-OMat"}, "values": {"sites": {"Cd1": {"Vzz_1e21_V_per_m2": 0.92, "asymmetry": 0.0}, "Cd2": {"Vzz_1e21_V_per_m2": 0.86, "asymmetry": 0.0}, "Cd3": {"Vzz_1e21_V_per_m2": 0.9, "asymmetry": 0.0}, "O1": {"Vzz_1e21_V_per_m2": -0.96, "asymmetry": 0.0, "Vzz_axis": "along c", "isotope": "17O", "quadrupole_coupling_size_MHz": 0.595, "highest_NQR_line_MHz": 0.178}, "O2": {"Vzz_1e21_V_per_m2": 12.5, "asymmetry": 0.0, "Vzz_axis": "along c (towards a neighbouring H)", "isotope": "17O", "quadrupole_coupling_size_MHz": 7.77, "highest_NQR_line_MHz": 2.33}, "O3": {"Vzz_1e21_V_per_m2": -0.61, "asymmetry": 0.0, "Vzz_axis": "along c", "isotope": "17O", "quadrupole_coupling_size_MHz": 0.377, "highest_NQR_line_MHz": 0.113}, "H": {"Vzz_1e21_V_per_m2": 4.45, "asymmetry": 0.0, "isotope": "2H", "quadrupole_coupling_size_MHz": 0.308, "highest_NQR_line_MHz": 0.231}}}, "ground_state": {"method": "r²SCAN+rVV10", "program": "dft", "energy_above_hull_meV_per_atom": 19, "magnetic_order": "none"}, "notes_on_the_results": {"notes": ["By Löwdin's projections, O1's p orbital along the axis of Vzz holds 1.78 electrons, and the two across it 1.77 each on average; O2's p orbital along the axis of Vzz holds 1.52 electrons, and the two across it 1.87 each on average; O3's p orbital along the axis of Vzz holds 1.78 electrons, and the two across it 1.77 each on average. These counts move charge from anions to cations, so they compare only between sites with like neighbours, and to about 0.03 electron. In our tests such counts followed large changes of a gradient, but not always those of about 10%."]}, "run_times": {"this_property": ["r²SCAN+rVV10 single point with electric field gradients (13 atoms, 288 k-points): 14 s on 4 vCPUs (Intel Xeon).", "r²SCAN+rVV10 single point (13 atoms, 288 k-points): 12 s on 4 vCPUs (AMD EPYC).", "Together these used 1.7 vCPU-minutes."]}}